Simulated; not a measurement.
{"series": "The resistance that guests add to the Σ5 (310)[001] symmetric tilt boundary of Ir (fcc)", "what_changes": "the guest", "about": "These values are gathered from the members' own records, and the series may have further members that aren't given here. A pair of members is compared in the methods that have both. The methods disagree on it if two put it in opposite orders, each by more than any stated margin, and it's otherwise too close to tell if one is within that margin. Signs are counted likewise. A percentage is null where the mean size is within the margin. Agreement between methods doesn't show that they're right.", "quantities": [{"quantity": "the added specific resistance at 1.07 guests per nm², in fΩ m²", "methods_and_checks": [{"for": ["Ag", "Al", "B", "C", "Cl", "Cu", "H", "Mg", "Mo", "N", "P", "Ru", "S", "Si", "Sn", "Ta", "Ti", "W", "Zn"], "about": "Landauer transmission from plane-wave DFT, in r²SCAN, PBEsol, LAK (the meta-GGA of Lebeda, Aschebrock and Kümmel) and PBEsol+SOC (with spin–orbit coupling), across one flat, ordered boundary that r²SCAN relaxed from potentials' proposals. The resistance leaves out the perfect crystals' ballistic one. We found no usable measurement of what a known amount of an impurity adds to a boundary's resistance. On elemental metals' clean boundaries this method missed its lab check, as in earlier studies, since real polycrystals resisted up to several times as much. The guests are an ordered array, relaxed from the lowest site that a dilute search found."}, {"for": ["Co", "Mn"], "about": "The resistance leaves out the perfect crystals' ballistic one. We found no usable measurement of what a known amount of an impurity adds to a boundary's resistance. On elemental metals' clean boundaries this method missed its lab check, as in earlier studies, since real polycrystals resisted up to several times as much. The guests are an ordered array, relaxed from the lowest site that a dilute search found."}, {"for": ["F", "O"], "about": "Landauer transmission from plane-wave DFT, in r²SCAN, PBEsol and LAK (the meta-GGA of Lebeda, Aschebrock and Kümmel), across one flat, ordered boundary that r²SCAN relaxed from potentials' proposals. The resistance leaves out the perfect crystals' ballistic one. We found no usable measurement of what a known amount of an impurity adds to a boundary's resistance. On elemental metals' clean boundaries this method missed its lab check, as in earlier studies, since real polycrystals resisted up to several times as much. The guests are an ordered array, relaxed from the lowest site that a dilute search found."}], "members": [{"member": "Ag", "note": "The clean boundary has 0.789 fΩ m² in r²SCAN. In r²SCAN and PBEsol and LAK and PBEsol+SOC this cell or the clean one lacks the second, refined self-consistent run, so their difference is less sure. In the transmission's longer slab r²SCAN leaves a force of 0.11 eV/Å on a relaxed atom.", "r²SCAN": -0.004, "PBEsol": -0.007, "LAK": 0.0, "PBEsol+SOC": -0.017}, {"member": "Al", "note": "The clean boundary has 0.789 fΩ m² in r²SCAN. In r²SCAN and PBEsol and LAK and PBEsol+SOC this cell or the clean one lacks the second, refined self-consistent run, so their difference is less sure. In the transmission's longer slab r²SCAN leaves a force of 0.11 eV/Å on a relaxed atom.", "r²SCAN": 0.045, "PBEsol": 0.039, "LAK": 0.052, "PBEsol+SOC": 0.029}, {"member": "B", "note": "The clean boundary has 0.789 fΩ m² in r²SCAN. In r²SCAN and PBEsol and LAK and PBEsol+SOC this cell or the clean one lacks the second, refined self-consistent run, so their difference is less sure. In the transmission's longer slab r²SCAN leaves a force of 0.11 eV/Å on a relaxed atom.", "r²SCAN": -0.001, "PBEsol": -0.002, "LAK": -0.001, "PBEsol+SOC": -0.006}, {"member": "C", "note": "The clean boundary has 0.789 fΩ m² in r²SCAN. In r²SCAN and PBEsol and LAK and PBEsol+SOC this cell or the clean one lacks the second, refined self-consistent run, so their difference is less sure. In the transmission's longer slab r²SCAN leaves a force of 0.10 eV/Å on a relaxed atom.", "r²SCAN": -0.011, "PBEsol": -0.014, "LAK": -0.008, "PBEsol+SOC": -0.019}, {"member": "Cl", "note": "The clean boundary has 0.789 fΩ m² in r²SCAN. In r²SCAN and PBEsol and LAK and PBEsol+SOC this cell or the clean one lacks the second, refined self-consistent run, so their difference is less sure. In the transmission's longer slab r²SCAN leaves a force of 0.11 eV/Å on a relaxed atom.", "r²SCAN": 0.003, "PBEsol": -0.005, "LAK": 0.009, "PBEsol+SOC": -0.018}, {"member": "Co", "r²SCAN": 0.038, "PBEsol": 0.029, "LDA": 0.025}, {"member": "Cu", "note": "The clean boundary has 0.789 fΩ m² in r²SCAN. In r²SCAN and PBEsol and LAK and PBEsol+SOC this cell or the clean one lacks the second, refined self-consistent run, so their difference is less sure. In the transmission's longer slab r²SCAN leaves a force of 0.11 eV/Å on a relaxed atom.", "r²SCAN": -0.005, "PBEsol": -0.007, "LAK": -0.003, "PBEsol+SOC": -0.017}, {"member": "F", "note": "The clean boundary has 0.789 fΩ m² in r²SCAN. In r²SCAN and PBEsol and LAK this cell or the clean one lacks the second, refined self-consistent run, so their difference is less sure. In the transmission's longer slab r²SCAN leaves a force of 0.11 eV/Å on a relaxed atom.", "r²SCAN": 0.008, "PBEsol": 0.004, "LAK": 0.012}, {"member": "H", "note": "The clean boundary has 0.789 fΩ m² in r²SCAN. In r²SCAN and PBEsol and LAK and PBEsol+SOC this cell or the clean one lacks the second, refined self-consistent run, so their difference is less sure. In the transmission's longer slab r²SCAN leaves a force of 0.10 eV/Å on a relaxed atom.", "r²SCAN": 0.006, "PBEsol": 0.006, "LAK": 0.008, "PBEsol+SOC": -0.001}, {"member": "Mg", "note": "The clean boundary has 0.789 fΩ m² in r²SCAN. In r²SCAN and PBEsol and LAK and PBEsol+SOC this cell or the clean one lacks the second, refined self-consistent run, so their difference is less sure. In the transmission's longer slab r²SCAN leaves a force of 0.11 eV/Å on a relaxed atom.", "r²SCAN": -0.021, "PBEsol": -0.028, "LAK": -0.016, "PBEsol+SOC": -0.031}, {"member": "Mn", "r²SCAN": 0.0, "PBEsol": -0.002, "LDA": -0.002}, {"member": "Mo", "note": "The clean boundary has 0.789 fΩ m² in r²SCAN. In r²SCAN and PBEsol and LAK and PBEsol+SOC this cell or the clean one lacks the second, refined self-consistent run, so their difference is less sure. In the transmission's longer slab r²SCAN leaves a force of 0.11 eV/Å on a relaxed atom.", "r²SCAN": 0.042, "PBEsol": 0.041, "LAK": 0.043, "PBEsol+SOC": 0.036}, {"member": "N", "note": "The clean boundary has 0.789 fΩ m² in r²SCAN. In r²SCAN and PBEsol and LAK and PBEsol+SOC this cell or the clean one lacks the second, refined self-consistent run, so their difference is less sure. In the transmission's longer slab r²SCAN leaves a force of 0.11 eV/Å on a relaxed atom.", "r²SCAN": -0.001, "PBEsol": -0.008, "LAK": 0.006, "PBEsol+SOC": -0.021}, {"member": "O", "note": "The clean boundary has 0.789 fΩ m² in r²SCAN. In r²SCAN and PBEsol and LAK this cell or the clean one lacks the second, refined self-consistent run, so their difference is less sure. In the transmission's longer slab r²SCAN leaves a force of 0.11 eV/Å on a relaxed atom.", "r²SCAN": -0.041, "PBEsol": -0.05, "LAK": -0.035}, {"member": "P", "note": "The clean boundary has 0.789 fΩ m² in r²SCAN. In r²SCAN and PBEsol and LAK and PBEsol+SOC this cell or the clean one lacks the second, refined self-consistent run, so their difference is less sure. In the transmission's longer slab r²SCAN leaves a force of 0.11 eV/Å on a relaxed atom.", "r²SCAN": -0.012, "PBEsol": -0.019, "LAK": -0.007, "PBEsol+SOC": -0.039}, {"member": "Ru", "note": "The clean boundary has 0.789 fΩ m² in r²SCAN. In r²SCAN and PBEsol and LAK and PBEsol+SOC this cell or the clean one lacks the second, refined self-consistent run, so their difference is less sure. In the transmission's longer slab r²SCAN leaves a force of 0.10 eV/Å on a relaxed atom.", "r²SCAN": 0.013, "PBEsol": 0.015, "LAK": 0.013, "PBEsol+SOC": 0.008}, {"member": "S", "note": "The clean boundary has 0.789 fΩ m² in r²SCAN. In r²SCAN and PBEsol and LAK and PBEsol+SOC this cell or the clean one lacks the second, refined self-consistent run, so their difference is less sure. In the transmission's longer slab r²SCAN leaves a force of 0.11 eV/Å on a relaxed atom.", "r²SCAN": -0.015, "PBEsol": -0.022, "LAK": -0.009, "PBEsol+SOC": -0.043}, {"member": "Si", "note": "The clean boundary has 0.789 fΩ m² in r²SCAN. In r²SCAN and PBEsol and LAK and PBEsol+SOC this cell or the clean one lacks the second, refined self-consistent run, so their difference is less sure. In the transmission's longer slab r²SCAN leaves a force of 0.12 eV/Å on a relaxed atom.", "r²SCAN": -0.023, "PBEsol": -0.03, "LAK": -0.017, "PBEsol+SOC": -0.049}, {"member": "Sn", "note": "The clean boundary has 0.789 fΩ m² in r²SCAN. In r²SCAN and PBEsol and LAK and PBEsol+SOC this cell or the clean one lacks the second, refined self-consistent run, so their difference is less sure. In the transmission's longer slab r²SCAN leaves a force of 0.11 eV/Å on a relaxed atom.", "r²SCAN": 0.011, "PBEsol": 0.005, "LAK": 0.018, "PBEsol+SOC": -0.002}, {"member": "Ta", "note": "The clean boundary has 0.789 fΩ m² in r²SCAN. In r²SCAN and PBEsol and LAK and PBEsol+SOC this cell or the clean one lacks the second, refined self-consistent run, so their difference is less sure. In the transmission's longer slab r²SCAN leaves a force of 0.11 eV/Å on a relaxed atom.", "r²SCAN": 0.053, "PBEsol": 0.052, "LAK": 0.055, "PBEsol+SOC": 0.046}, {"member": "Ti", "note": "The clean boundary has 0.789 fΩ m² in r²SCAN. In r²SCAN and PBEsol and LAK and PBEsol+SOC this cell or the clean one lacks the second, refined self-consistent run, so their difference is less sure. In the transmission's longer slab r²SCAN leaves a force of 0.11 eV/Å on a relaxed atom.", "r²SCAN": 0.055, "PBEsol": 0.055, "LAK": 0.057, "PBEsol+SOC": 0.047}, {"member": "W", "note": "The clean boundary has 0.789 fΩ m² in r²SCAN. In r²SCAN and PBEsol and LAK and PBEsol+SOC this cell or the clean one lacks the second, refined self-consistent run, so their difference is less sure. In the transmission's longer slab r²SCAN leaves a force of 0.11 eV/Å on a relaxed atom.", "r²SCAN": 0.044, "PBEsol": 0.044, "LAK": 0.046, "PBEsol+SOC": 0.04}, {"member": "Zn", "note": "The clean boundary has 0.789 fΩ m² in r²SCAN. In r²SCAN and PBEsol and LAK and PBEsol+SOC this cell or the clean one lacks the second, refined self-consistent run, so their difference is less sure. In the transmission's longer slab r²SCAN leaves a force of 0.10 eV/Å on a relaxed atom.", "r²SCAN": 0.001, "PBEsol": -0.002, "LAK": 0.003, "PBEsol+SOC": -0.01}], "agreement": {"margin": 0.024, "PBEsol against r²SCAN": {"on_each_member's_sign": {"agree": 7, "disagree": 0, "too_close_to_tell": 16}, "on_each_pair's_order": {"agree": 124, "disagree": 0, "too_close_to_tell": 129}, "mean_difference": -0.00396, "mean_absolute_difference_as_percent_of_the_mean_size": null, "mean_absolute_difference_in_changes_between_members_as_percent_of_their_mean_size": 13.0}, "LAK against r²SCAN": {"on_each_member's_sign": {"agree": 6, "disagree": 0, "too_close_to_tell": 15}, "on_each_pair's_order": {"agree": 102, "disagree": 0, "too_close_to_tell": 108}, "mean_difference": 0.00376, "mean_absolute_difference_as_percent_of_the_mean_size": null, "mean_absolute_difference_in_changes_between_members_as_percent_of_their_mean_size": 9.1}, "PBEsol+SOC against r²SCAN": {"on_each_member's_sign": {"agree": 5, "disagree": 0, "too_close_to_tell": 14}, "on_each_pair's_order": {"agree": 79, "disagree": 0, "too_close_to_tell": 92}, "mean_difference": -0.013, "mean_absolute_difference_as_percent_of_the_mean_size": null, "mean_absolute_difference_in_changes_between_members_as_percent_of_their_mean_size": 30.9}, "LDA against r²SCAN": {"on_each_member's_sign": {"agree": 1, "disagree": 0, "too_close_to_tell": 1}, "on_each_pair's_order": {"agree": 1, "disagree": 0}, "mean_difference": -0.0075, "mean_absolute_difference_as_percent_of_the_mean_size": null, "mean_absolute_difference_in_changes_between_members_as_percent_of_their_mean_size": 28.9}}}, {"quantity": "the added specific resistance at 4.28 guests per nm², in fΩ m²", "methods_and_checks": [{"for": ["Ag", "Al", "B", "C", "Cl", "Cu", "F", "H", "Mg", "Mo", "N", "Ru", "Sn", "Ta", "Ti", "W", "Zn"], "about": "Landauer transmission from plane-wave DFT, in r²SCAN, PBEsol, LAK (the meta-GGA of Lebeda, Aschebrock and Kümmel) and PBEsol+SOC (with spin–orbit coupling), across one flat, ordered boundary that r²SCAN relaxed from potentials' proposals. The resistance leaves out the perfect crystals' ballistic one. We found no usable measurement of what a known amount of an impurity adds to a boundary's resistance. On elemental metals' clean boundaries this method missed its lab check, as in earlier studies, since real polycrystals resisted up to several times as much. The guests are an ordered array, relaxed from the lowest site that a dilute search found."}, {"for": ["Co", "Mn"], "about": "The resistance leaves out the perfect crystals' ballistic one. We found no usable measurement of what a known amount of an impurity adds to a boundary's resistance. On elemental metals' clean boundaries this method missed its lab check, as in earlier studies, since real polycrystals resisted up to several times as much. The guests are an ordered array, relaxed from the lowest site that a dilute search found."}], "members": [{"member": "Ag", "note": "The clean boundary has 0.789 fΩ m² in r²SCAN. From its start at the searched site the grains slid by 0.6 Å, and neighbours' distances changed by up to 0.4 Å. So the boundary has changed its form, and the added resistance includes that. In r²SCAN and PBEsol and LAK and PBEsol+SOC this cell or the clean one lacks the second, refined self-consistent run, so their difference is less sure. In the transmission's longer slab r²SCAN leaves a force of 0.10 eV/Å on a relaxed atom.", "r²SCAN": 0.024, "PBEsol": 0.018, "LAK": 0.024, "PBEsol+SOC": -0.006}, {"member": "Al", "note": "The clean boundary has 0.789 fΩ m² in r²SCAN. In r²SCAN and PBEsol and LAK and PBEsol+SOC this cell or the clean one lacks the second, refined self-consistent run, so their difference is less sure. In the transmission's longer slab r²SCAN leaves a force of 0.11 eV/Å on a relaxed atom.", "r²SCAN": 0.28, "PBEsol": 0.246, "LAK": 0.314, "PBEsol+SOC": 0.202}, {"member": "B", "note": "The clean boundary has 0.789 fΩ m² in r²SCAN. In r²SCAN and PBEsol and LAK and PBEsol+SOC this cell or the clean one lacks the second, refined self-consistent run, so their difference is less sure. In the transmission's longer slab r²SCAN leaves a force of 0.10 eV/Å on a relaxed atom.", "r²SCAN": -0.027, "PBEsol": -0.032, "LAK": -0.027, "PBEsol+SOC": -0.023}, {"member": "C", "note": "The clean boundary has 0.789 fΩ m² in r²SCAN. The methods differ by more than twofold on what the guest adds, so its size is unsettled. In r²SCAN and PBEsol and LAK and PBEsol+SOC this cell or the clean one lacks the second, refined self-consistent run, so their difference is less sure. In the transmission's longer slab r²SCAN leaves a force of 0.10 eV/Å on a relaxed atom.", "r²SCAN": 0.061, "PBEsol": 0.039, "LAK": 0.078, "PBEsol+SOC": 0.022}, {"member": "Cl", "note": "The clean boundary has 0.789 fΩ m² in r²SCAN. From its start at the searched site the grains slid by 0.6 Å, and neighbours' distances changed by up to 0.4 Å. So the boundary has changed its form, and the added resistance includes that. The methods differ by more than twofold on what the guest adds, so its size is unsettled. In r²SCAN and PBEsol and LAK and PBEsol+SOC this cell or the clean one lacks the second, refined self-consistent run, so their difference is less sure. In the transmission's longer slab r²SCAN leaves a force of 0.11 eV/Å on a relaxed atom.", "r²SCAN": 0.148, "PBEsol": 0.127, "LAK": 0.153, "PBEsol+SOC": 0.075}, {"member": "Co", "r²SCAN": 0.184, "PBEsol": 0.113, "LDA": 0.089}, {"member": "Cu", "note": "The clean boundary has 0.789 fΩ m² in r²SCAN. In r²SCAN and PBEsol and LAK and PBEsol+SOC this cell or the clean one lacks the second, refined self-consistent run, so their difference is less sure. In the transmission's longer slab r²SCAN leaves a force of 0.10 eV/Å on a relaxed atom.", "r²SCAN": -0.052, "PBEsol": -0.061, "LAK": -0.048, "PBEsol+SOC": -0.062}, {"member": "F", "note": "The clean boundary has 0.789 fΩ m² in r²SCAN. From its start at the searched site the grains slid by 0.6 Å, and neighbours' distances changed by up to 0.7 Å. So the boundary has changed its form, and the added resistance includes that. The methods differ by more than twofold on what the guest adds, so its size is unsettled. In r²SCAN and PBEsol and LAK and PBEsol+SOC this cell or the clean one lacks the second, refined self-consistent run, so their difference is less sure. In the transmission's longer slab r²SCAN leaves a force of 0.10 eV/Å on a relaxed atom.", "r²SCAN": 0.084, "PBEsol": 0.061, "LAK": 0.094, "PBEsol+SOC": 0.015}, {"member": "H", "note": "The clean boundary has 0.789 fΩ m² in r²SCAN. In r²SCAN and PBEsol and LAK and PBEsol+SOC this cell or the clean one lacks the second, refined self-consistent run, so their difference is less sure. In the transmission's longer slab r²SCAN leaves a force of 0.10 eV/Å on a relaxed atom.", "r²SCAN": 0.017, "PBEsol": 0.007, "LAK": 0.026, "PBEsol+SOC": -0.006}, {"member": "Mg", "note": "The clean boundary has 0.789 fΩ m² in r²SCAN. From its start at the searched site the grains slid by 0.6 Å, and neighbours' distances changed by up to 0.4 Å. So the boundary has changed its form, and the added resistance includes that. In r²SCAN and PBEsol and LAK and PBEsol+SOC this cell or the clean one lacks the second, refined self-consistent run, so their difference is less sure. In the transmission's longer slab r²SCAN leaves a force of 0.11 eV/Å on a relaxed atom.", "r²SCAN": -0.051, "PBEsol": -0.061, "LAK": -0.047, "PBEsol+SOC": -0.038}, {"member": "Mn", "r²SCAN": -0.013, "PBEsol": -0.02, "LDA": -0.023}, {"member": "Mo", "note": "The clean boundary has 0.789 fΩ m² in r²SCAN. In r²SCAN and PBEsol and LAK and PBEsol+SOC this cell or the clean one lacks the second, refined self-consistent run, so their difference is less sure. In the transmission's longer slab r²SCAN leaves a force of 0.10 eV/Å on a relaxed atom.", "r²SCAN": 0.172, "PBEsol": 0.165, "LAK": 0.177, "PBEsol+SOC": 0.17}, {"member": "N", "note": "The clean boundary has 0.789 fΩ m² in r²SCAN. From its start at the searched site the grains slid by 0.5 Å, and neighbours' distances changed by up to 0.4 Å. So the boundary has changed its form, and the added resistance includes that. The methods differ by more than twofold on what the guest adds, so its size is unsettled. In r²SCAN and PBEsol and LAK and PBEsol+SOC this cell or the clean one lacks the second, refined self-consistent run, so their difference is less sure. In the transmission's longer slab r²SCAN leaves a force of 0.10 eV/Å on a relaxed atom.", "r²SCAN": -0.018, "PBEsol": -0.04, "LAK": -0.002, "PBEsol+SOC": -0.056}, {"member": "Ru", "note": "The clean boundary has 0.789 fΩ m² in r²SCAN. In r²SCAN and PBEsol and LAK and PBEsol+SOC this cell or the clean one lacks the second, refined self-consistent run, so their difference is less sure. In the transmission's longer slab r²SCAN leaves a force of 0.10 eV/Å on a relaxed atom.", "r²SCAN": 0.048, "PBEsol": 0.048, "LAK": 0.047, "PBEsol+SOC": 0.038}, {"member": "Sn", "note": "The clean boundary has 0.789 fΩ m² in r²SCAN. From its start at the searched site the grains slid by 0.6 Å, and neighbours' distances changed by up to 0.4 Å. So the boundary has changed its form, and the added resistance includes that. In r²SCAN and PBEsol and LAK and PBEsol+SOC this cell or the clean one lacks the second, refined self-consistent run, so their difference is less sure. In the transmission's longer slab r²SCAN leaves a force of 0.11 eV/Å on a relaxed atom.", "r²SCAN": 0.048, "PBEsol": 0.032, "LAK": 0.062, "PBEsol+SOC": 0.029}, {"member": "Ta", "note": "The clean boundary has 0.789 fΩ m² in r²SCAN. In r²SCAN and PBEsol and LAK and PBEsol+SOC this cell or the clean one lacks the second, refined self-consistent run, so their difference is less sure. In the transmission's longer slab r²SCAN leaves a force of 0.11 eV/Å on a relaxed atom.", "r²SCAN": 0.2, "PBEsol": 0.195, "LAK": 0.207, "PBEsol+SOC": 0.21}, {"member": "Ti", "note": "The clean boundary has 0.789 fΩ m² in r²SCAN. In r²SCAN and PBEsol and LAK and PBEsol+SOC this cell or the clean one lacks the second, refined self-consistent run, so their difference is less sure. In the transmission's longer slab r²SCAN leaves a force of 0.11 eV/Å on a relaxed atom.", "r²SCAN": 0.182, "PBEsol": 0.184, "LAK": 0.182, "PBEsol+SOC": 0.185}, {"member": "W", "note": "The clean boundary has 0.789 fΩ m² in r²SCAN. In r²SCAN and PBEsol and LAK and PBEsol+SOC this cell or the clean one lacks the second, refined self-consistent run, so their difference is less sure. In the transmission's longer slab r²SCAN leaves a force of 0.11 eV/Å on a relaxed atom.", "r²SCAN": 0.184, "PBEsol": 0.175, "LAK": 0.193, "PBEsol+SOC": 0.187}, {"member": "Zn", "note": "The clean boundary has 0.789 fΩ m² in r²SCAN. From its start at the searched site the grains slid by 0.6 Å, and neighbours' distances changed by up to 0.5 Å. So the boundary has changed its form, and the added resistance includes that. In r²SCAN and PBEsol and LAK and PBEsol+SOC this cell or the clean one lacks the second, refined self-consistent run, so their difference is less sure. In the transmission's longer slab r²SCAN leaves a force of 0.11 eV/Å on a relaxed atom.", "r²SCAN": -0.06, "PBEsol": -0.068, "LAK": -0.057, "PBEsol+SOC": -0.055}], "agreement": {"margin": 0.024, "PBEsol against r²SCAN": {"on_each_member's_sign": {"agree": 15, "disagree": 0, "too_close_to_tell": 4}, "on_each_pair's_order": {"agree": 142, "disagree": 0, "too_close_to_tell": 29}, "mean_difference": -0.0149, "mean_absolute_difference_as_percent_of_the_mean_size": 15.5, "mean_absolute_difference_in_changes_between_members_as_percent_of_their_mean_size": 12.9}, "LAK against r²SCAN": {"on_each_member's_sign": {"agree": 14, "disagree": 0, "too_close_to_tell": 3}, "on_each_pair's_order": {"agree": 116, "disagree": 0, "too_close_to_tell": 20}, "mean_difference": 0.008, "mean_absolute_difference_as_percent_of_the_mean_size": 8.3, "mean_absolute_difference_in_changes_between_members_as_percent_of_their_mean_size": 7.5}, "PBEsol+SOC against r²SCAN": {"on_each_member's_sign": {"agree": 11, "disagree": 0, "too_close_to_tell": 6}, "on_each_pair's_order": {"agree": 106, "disagree": 0, "too_close_to_tell": 30}, "mean_difference": -0.0208, "mean_absolute_difference_as_percent_of_the_mean_size": 25.9, "mean_absolute_difference_in_changes_between_members_as_percent_of_their_mean_size": 27.7}, "LDA against r²SCAN": {"on_each_member's_sign": {"agree": 1, "disagree": 0, "too_close_to_tell": 1}, "on_each_pair's_order": {"agree": 1, "disagree": 0}, "mean_difference": -0.0525, "mean_absolute_difference_as_percent_of_the_mean_size": 53.3, "mean_absolute_difference_in_changes_between_members_as_percent_of_their_mean_size": 43.1}}}]}